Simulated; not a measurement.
{"formula": "Cs3Sr2USe6", "space_group": "C2/m", "property": "electric field gradients and quadrupole couplings", "method": {"name": "r²SCAN+rVV10", "program": "dft", "known_error": "In our tests on 74 crystals, none a known magnet or with a U, 83 quadrupole couplings lay typically 10% from the measured ones, but small ones can be far off, and in four salts with nearly degenerate d orbitals Fe's Mössbauer splittings were mostly 1.6 to 3 times too large."}, "notes": ["The gradients are for atoms at rest. Vzz is the tensor's principal value of largest size. A coupling is the size of eQVzz/h, for the isotope's tabulated quadrupole moment Q (Stone, IAEA, INDC(NDS)-0833, 2021). A site's number counts its element's sites in the structure's order.", "Spin–orbit coupling is left out, which can move the gradients at and beside U. In our tests it moved some heavy elements' by next to nothing, and Bi's in Bi₂Se₃ by over half.", "The gradients are those of the magnetic state, whose order, uneven filling of the orbitals or slight distortion can give a site a gradient or an asymmetry that the structure's symmetry forbids. Where it makes a site's atoms differ, the largest is given. An NQR line leaves out the hyperfine field of that order, which would split it.", "The remaining notes are on the crystal's structure and ground state.", "A partly filled 5f shell has several states in r²SCAN, and a calculation can end in one that is up to 0.1 eV per atom above the lowest, with another gap and another ranking of the magnetic orders.", "The ground state's moments on uranium are the spins alone, without the orbital moments that spin–orbit coupling brings. The real moments on uranium, and their order, may be quite different, or they may vanish.", "r²SCAN puts the filled 5f levels of uranium too high and the empty ones too low, so the real gap may be much wider than r²SCAN's.", "With spin–orbit coupling a gap in r²SCAN+rVV10 is usually too narrow, so it needn't be nearer the real one than the gap without.", "r²SCAN+rVV10 can choose the wrong magnetic order, or give one to a crystal that really has none."], "caution": "The crystal's structure or ground state is in some doubt; see the notes after the results.", "structure": {"cell": {"a": 7.648, "b": 13.207, "c": 8.641, "beta": 106.99}, "sites": [["Cs", "2a", 0, 0, 0], ["Cs", "4g", 0, 0.3232, 0], ["Sr", "4h", 0, 0.1656, 0.5], ["U", "2d", 0, 0.5, 0.5], ["Se", "4i", 0.2658, 0, 0.6951], ["Se", "8j", 0.2136, 0.3495, 0.6898]], "relaxed_in": "r²SCAN+rVV10", "starting_structure": "a calculated one from the Alexandria database"}, "values": {"sites": {"Cs1": {"Vzz_1e21_V_per_m2": -13.7, "asymmetry": 0.02, "Vzz_axis": "at 36° to its shortest bond (to Se)", "isotope": "133Cs", "quadrupole_coupling_size_MHz": 1.13, "highest_NQR_line_MHz": 0.243}, "Cs2": {"Vzz_1e21_V_per_m2": -12.0, "asymmetry": 0.08, "Vzz_axis": "at 36° to its shortest bond (to Se)", "isotope": "133Cs", "quadrupole_coupling_size_MHz": 0.998, "highest_NQR_line_MHz": 0.214}, "Sr": {"Vzz_1e21_V_per_m2": 2.51, "asymmetry": 0.23, "isotope": "87Sr", "quadrupole_coupling_size_MHz": 18.5, "highest_NQR_line_MHz": 3.07}, "U": {"Vzz_1e21_V_per_m2": null}, "Se1": {"Vzz_1e21_V_per_m2": 3.32, "asymmetry": 0.1}, "Se2": {"Vzz_1e21_V_per_m2": 3.22, "asymmetry": 0.26}}}, "ground_state": {"method": "r²SCAN+rVV10", "program": "dft", "energy_above_hull_meV_per_atom": 0, "magnetic_order": "antiferromagnetic"}, "notes_on_the_results": {"notes": ["In 10²¹ V/m², Vzz comes out as +3.06 (asymmetry 0.63) at U. That isn't given as a value, since the f shell may be partly filled, and this calculation can't be relied on for which of its orbitals are filled.", "The remaining notes are on the crystal's structure and ground state.", "The spins lie 7.6 Å or more apart and hardly couple, so they would be paramagnetic at all but the lowest temperatures.", "The ground state's band edges weren't searched for again with spin–orbit coupling, so its gap with that may be too wide."]}, "run_times": {"this_property": ["r²SCAN+rVV10 single point with electric field gradients (24 atoms, 48 k-points, spin-polarised): 84 s on 16 vCPUs (AMD EPYC)."]}}